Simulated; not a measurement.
{"formula": "Ba3SrSn2O6", "space_group": "P-3m1", "property": "band gap under pressure", "method": {"name": "r²SCAN, from cells of slightly less and more volume with the shape and atoms relaxed, at 0 K", "program": "dft", "known_error": "In our tests of r²SCAN on nine mostly stiff crystals without moments, the gap's dE/d ln V was on average 1.0 eV from the measured one and its dE/dP 7 meV per GPa, though a soft crystal's error per GPa can be many times that."}, "notes": ["The slopes leave out spin–orbit coupling, which can change them.", "The remaining notes are on the crystal's structure and ground state.", "The gap in r²SCAN is typically 20 to 30% too narrow, by our tests."], "caution": "Some of these results are doubtful; see the notes after them.", "structure": {"cell": {"a": 6.256, "c": 7.099}, "sites": [["Ba", "1a", 0, 0, 0], ["Ba", "2d", "1/3", "2/3", 0.3818], ["Sr", "1b", 0, 0, 0.5], ["Sn", "2d", "1/3", "2/3", 0.8617], ["O", "6i", 0.1772, 0.8228, 0.7043]], "relaxed_in": "r²SCAN", "starting_structure": "a calculated one from the Alexandria database"}, "values": {"gap_slope_with_pressure_meV_per_GPa": 1.0, "gap_slope_with_log_volume_eV": -0.06, "least_direct_gap_slope_with_log_volume_eV": 0.25, "hydrostatic_bulk_modulus_GPa": 62.1}, "ground_state": {"method": "r²SCAN", "program": "dft", "energy_above_hull_meV_per_atom": 14, "band_gap_eV": 2.28, "band_gap_with_spin_orbit_eV": 2.28, "magnetic_order": "none"}, "notes_on_the_results": {"notes": ["With 2% less and more volume (steps of 0.02 in ln V), and the shape and atoms relaxed, the pressure changes by +1.30 and −1.18 GPa, which is a bulk modulus of 62.1 GPa. Each 1% of volume changes a by 0.35% and c by 0.30%.", "The r²SCAN gap changes by 0 meV when squeezed and by −2 meV when stretched, so dE/d ln V is −0.06 eV and dE/dP is 1.0 meV per GPa. The two sides differ, so that slope is rough.", "The least direct gap changes by −6 meV when squeezed and by +4 meV when stretched, so its dE/d ln V is 0.25 eV and its dE/dP is −4.1 meV per GPa.", "Its elastic constants didn't settle whether the structure is mechanically stable, and these results are for it with its symmetry kept.", "A slope of under 1 eV in the volume is within the method's error, so even its sign is unsure."]}, "run_times": {"this_property": ["r²SCAN relaxation in a fixed cell, 5 runs (12 atoms, 180 k-points): from 8 s (2 steps) to 17 s (4 steps) on 16 vCPUs (AMD EPYC), summing to 56 s.", "r²SCAN single point with band energies, 3 runs (12 atoms, 4×4×4 k-mesh, bands at 36 k-points): 12 to 16 s each on 4 vCPUs (AMD EPYC), summing to 41 s.", "Together these used 18 vCPU-minutes."]}}